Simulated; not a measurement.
{"formula": "AgF", "space_group": "P-6m2", "property": "Bader charges", "method": {"name": "r²SCAN, with Bader's analysis of the density", "program": "our DFT code", "known_error": "In our tests on over 100 crystals, our DFT code's and VASP's mean charges of an element differed by 0.01 e in the median, and by about 0.3 e at most, in perchlorates, where our DFT code's match a calculation with all the electrons."}, "notes": ["A Bader charge is not an oxidation state: in a salt it's usually smaller, and in an alloy it also counts how the atoms share the space.", "Our own script averages the atoms' charges, and gives any maximum of the density on a bond between two like atoms of a non-metal or metalloid to those atoms.", "The remaining notes are on the crystal's structure and ground state.", "r²SCAN puts Cu's and Ag's filled d levels too high, so such a compound's gap is typically 1 to 2 eV too narrow, and can close."], "structure": {"cell": {"a": 3.14, "c": 3.323}, "sites": [["Ag", "1a", 0, 0, 0], ["F", "1d", "1/3", "2/3", 0.5]], "relaxed_in": "r²SCAN", "starting_structure": "a calculated one from the Open Quantum Materials Database"}, "values": {"mean_charges_e": {"Ag": 0.73, "F": -0.73}, "mean_basin_volumes_Å3": {"Ag": 16.7, "F": 11.6}}, "ground_state": {"method": "r²SCAN", "program": "our DFT code", "energy_above_hull_meV_per_atom": 15, "magnetic_order": "none"}, "notes_on_the_results": {"notes": ["The remaining notes are on the crystal's structure and ground state.", "The crystal lies 15 meV per atom above another structure of this formula, one from our own calculations in space group P6_3/mmc."]}, "run_times": {"this_property": ["Our DFT code, r²SCAN single point with Bader charges (2 atoms, 1,584 k-points): 5 s on 4 vCPUs (Intel Xeon)."]}}